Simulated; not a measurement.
{"formula": "Ba2FeAs2O6", "space_group": "C2/m", "property": "magnetic ground state among collinear orders", "method": {"name": "r²SCAN+U (U = 2.5 eV on Fe)", "program": "dft", "known_error": "On oxides and halides with a U in our tests, it told rightly whether a magnet has a net moment or is an antiferromagnet in 158 of 184, missed measured ordered moments by 0.3 μB on average, and gave an order to 10 of 11 that really have none. Its competing phases and elements may have used one too. Put on one zero, their energies agreed within 0.13 meV per atom in nine of ten, but about one magnetic run in fifty ended in another state."}, "notes": ["The moments are spins alone, and a site's is that within a sphere whose radius is about 0.4 of its atom's shortest bond.", "A label such as O1 counts that element's sites, in the structure's order.", "In our tests on oxides, the gap in r²SCAN with a U missed measured ones by 0.5 eV on average, and was about as often too wide as too narrow."], "caution": "Some of these results are doubtful; see the notes after them.", "values": {"magnetic_order": "ferromagnetic", "kind_of_order_is_decided_in_this_method": false, "net_moment_μB_per_formula_unit": 4.0, "magnetisation_T": 0.23, "site_moments_μB": {"Fe": 3.44, "O1": 0.03}, "list_of_orders": [{"order": "spins opposed in none of the Fe–Fe pairs at 5.71 Å and all at 6.96 Å", "energy_meV_per_magnetic_atom": -0.2}, {"order": "spins opposed in all of the Fe–Fe pairs at 5.71 Å and all at 6.96 Å", "energy_meV_per_magnetic_atom": -0.1}, {"order": "parallel spins", "energy_meV_per_magnetic_atom": 0}, {"order": "spins opposed in all of the Fe–Fe pairs at 5.71 Å and none at 6.96 Å", "energy_meV_per_magnetic_atom": 0.0}]}, "structure": {"cell": {"a": 9.81, "b": 5.851, "c": 6.961, "beta": 92.38}, "sites": [["Ba", "4i", 0.3293, 0, 0.8286], ["Fe", "2a", 0, 0, 0], ["As", "4i", 0.3354, 0, 0.299], ["O", "4i", 0.1759, 0, 0.1693], ["O", "8j", 0.0888, 0.2728, 0.823]], "relaxed_in": "r²SCAN+U (U = 2.5 eV on Fe)", "starting_structure": "a calculated one from the Alexandria database"}, "ground_state": {"method": "r²SCAN+U", "program": "dft", "energy_above_hull_meV_per_atom": 111}, "notes_on_the_results": {"notes": ["By their coarse meshes of k-points, the list's energies can be several meV off.", "The lowest orders that were compared lie within 1 meV per magnetic atom of each other, so in this method the crystal would order only below about 10 K, if at all, unless other pairs of spins couple more strongly.", "The magnetic order is undecided, since the lowest states are too close to rank with confidence. One of them has opposed spins and no net moment, and the values are for another.", "No state is clearly lower than this one, of those found from seven collinear starts. The list's distances and energies, per Fe, are from rougher runs with fewer k-points, on the structure relaxed from parallel spins. With the full k-points, and relaxed only where that promised a gain, the best other state lies 0.2 meV per Fe lower. That is so slight that parallel spins are shown by convention. In the rougher runs, an opposed order at +0.6 meV per Fe has a gap in r²SCAN+U that is 0.08 eV wider than parallel spins'. The list leaves out further states, from +0.6 up.", "The electrons with a U may settle in several states, and this is the lowest that a search found in this cell."]}}